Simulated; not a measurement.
{"material": "amorphous C₄₂N₂₈Si₂₅H₅ at 2.903 g/cm³", "nominal_atomic_percent": {"C": 42.0, "H": 5.0, "N": 28.0, "Si": 25.0}, "how_its_cells_were_made": "Learned potentials (NEPs) cooled 6 melts of about 104 atoms (starting temperature 4000 K) at 8.8 to 35 K/ps, at the stated density. Of several coolings of each, the amorphous one of lowest energy was annealed by the learned potential PET-MAD. The amorphous ones were 4 from NEP89. VASP, in r²SCAN+rVV10 without spin, then relaxed each glass's atoms at 0 K. Springs hindered gas molecules from forming while it was hot. The density is an input. So fast a quench leaves far more dangling bonds than a real film has, and the composition may really crystallise or unmix.", "caution": "Some of these results are doubtful; see the notes after them.", "cell": "Number 3 of 4. One cell's values scatter about the glass's.", "atoms_in_the_cell": {"C": 44, "H": 6, "N": 30, "Si": 26}, "structure": {"method": "A learned potential's quench, last relaxed in r²SCAN+rVV10 by our DFT code.", "cubic_cell_side_angstrom": 9.878, "positions_angstrom": {"C": [[2.9, 6.33, 7.23], [8.84, 5.2, 8.2], [6.89, 2.35, 7.05], [6.5, 6.03, 6.1], [2.12, 6.87, 8.35], [6.05, 2.98, 8.06], [3.74, 7.15, 2.04], [0.87, 6.32, 8.51], [6.54, 1.03, 6.5], [9.52, 3.14, 3.69], [6.53, 4.24, 8.4], [8.01, 9.04, 9.34], [0.05, 4.57, 5.33], [0.82, 5.29, 6.3], [6.75, 9.65, 7.23], [6.21, 8.31, 7.09], [1.75, 7.94, 0.8], [5.19, 5.72, 6.34], [7.93, 9.71, 8.05], [9.36, 2.38, 2.57], [0.71, 4.37, 1.31], [7.98, 3.32, 6.85], [0.24, 5.48, 7.59], [2.54, 7.86, 9.28], [4.79, 7.94, 7.19], [3.04, 5.14, 4.95], [9.52, 8.87, 9.6], [2.23, 5.7, 6.15], [1.83, 6.01, 2.8], [4.42, 6.44, 7.35], [7.22, 7.2, 6.7], [9.84, 6.59, 9.56], [0.21, 7.71, 0.67], [9.02, 2.55, 4.84], [4.62, 4.98, 5.21], [2.92, 5.59, 3.54], [8.98, 3.44, 5.85], [6.86, 5.53, 4.82], [2.37, 6.79, 1.6], [5.69, 5.22, 4.17], [0.56, 5.21, 2.67], [4.08, 5.73, 2.54], [7.83, 4.35, 7.8], [0.15, 4.44, 3.92]], "H": [[7.36, 8.18, 9.42], [7.84, 6.96, 7.57], [0.04, 8.53, 8.63], [0.78, 5.11, 0.53], [2.51, 6.03, 0.79], [7.83, 5.61, 4.35]], "N": [[3.65, 0.33, 2.23], [8.28, 9.68, 2.08], [6.02, 1.72, 3.58], [6.21, 1.42, 0.94], [8.71, 5.92, 9.41], [4.88, 9.19, 9.75], [4.55, 3.06, 2.13], [1.99, 3.59, 1.22], [1.24, 1.98, 8.58], [3.17, 2.03, 4.42], [3.3, 0.16, 7.28], [8.96, 0.62, 7.77], [5.45, 5.46, 2.86], [4.09, 4.4, 9.5], [2.54, 8.88, 4.86], [7.78, 6.83, 2.25], [8.69, 1.88, 0.08], [3.69, 1.8, 9.64], [3.32, 2.9, 7.08], [1.2, 1.26, 5.98], [9.77, 8.77, 5.95], [5.89, 6.43, 0.32], [7.35, 8.86, 4.39], [0.96, 9.86, 3.39], [1.25, 0.93, 0.88], [5.77, 8.56, 2.22], [4.87, 9.51, 4.65], [9.6, 7.37, 3.99], [7.35, 3.99, 1.57], [8.65, 1.18, 4.8]], "Si": [[6.46, 0.48, 4.75], [8.4, 7.9, 5.3], [9.46, 6.79, 2.36], [2.05, 0.75, 4.62], [3.88, 9.04, 5.97], [0.91, 8.39, 4.61], [7.68, 0.62, 0.66], [4.32, 1.77, 3.22], [3.61, 4.26, 1.29], [4.35, 8.73, 3.17], [2.25, 1.56, 7.3], [8.96, 3.25, 1.11], [7.32, 8.42, 2.75], [6.26, 2.72, 2.1], [5.03, 7.79, 0.87], [6.75, 5.63, 1.62], [9.2, 0.73, 3.13], [1.92, 9.64, 1.79], [5.26, 5.5, 8.9], [2.08, 2.2, 0.21], [3.53, 3.41, 5.48], [4.31, 2.97, 8.52], [0.11, 0.88, 9.34], [3.78, 8.89, 8.48], [4.68, 0.77, 0.67], [9.55, 0.56, 6.18]]}}, "density": {"method": "It's an input.", "g_per_cm3": 2.9}, "pressure": {"method": "The static pressure at that density, in r²SCAN+rVV10 by our DFT code.", "known_error": "It was within 1.5 GPa of VASP's in 19 films. It depends on the quench, and isn't a prediction of a deposited film's stress.", "gpa": 4.7}, "thermal_conductivity": {"method": "Calculated by the harmonic theory of Allen and Feldman, in r²SCAN+rVV10 without spin, by our plane-wave PAW DFT code. That relaxed the cell's atoms again at its volume, to 0.003 eV/Å, and found its force constants by perturbation theory, at 500 eV and the k-point (¼, ¼, ¼). They were interpolated to 4×4×4 wavevectors. The long-ranged forces of the Born charges are left out in this cell, and the levels there are smeared by 0.05 eV. A mode's diffusivity sums its couplings to the others by the heat flux, and we gave that sum's delta function a Gaussian's standard deviation of 2.2 meV, which is four spacings of the lower half of the modes. The modes have Bose–Einstein statistics, and the structure is frozen at every temperature. Anharmonicity, the long free paths of sound waves, any electrons' heat and a film's interfaces are left out.", "known_error": "It failed its check, and can read far too low. For 17 films of silicon nitride, silicon and carbon at room temperature, it gave a median 0.7 of the measured value, and 0.4 to 1.0 for eight in ten. It told them apart no better than one constant does. Hydrogenated silicon came out at a third of the measured value, and a bulk diamond-like carbon at under a tenth. Three carbon films read 0.8 to 1.5 at room temperature, and 0.4 to 0.9 at 100 K.", "cautions": ["Some of these results are doubtful; see the notes after them."], "at_300_k_w_per_m_k": 1.39, "along_x_y_and_z_at_300_k_w_per_m_k": [1.5, 1.3, 1.37], "by_temperature_w_per_m_k": {"100 K": 0.467, "150 K": 0.787, "200 K": 1.05, "250 K": 1.24, "300 K": 1.39, "400 K": 1.59, "500 K": 1.71, "600 K": 1.79}, "notes_on_the_results": {"cautions": ["In this cell, halving or doubling the Gaussian changes the value at 100 K by 19%.", "Its response to a field was very uneven, or off by over 10% by the program's estimate, so it was run again without the field."]}}, "notes_on_the_results": {"caution": ["Some or all of this glass's cells have partly unmixed, into domains about as wide as a cell. So the values can depend on the cell's size, and needn't be a uniform glass's."], "remarks": ["2 of the 6 melts ended with crystallites or stacked layers, and are left out."]}, "run_times": ["r²SCAN+rVV10 relaxation, perturbation theory with a field and Allen–Feldman sums in our DFT code (106 atoms): 585 s on 16 vCPUs (AMD EPYC).", "r²SCAN+rVV10 relaxation, perturbation theory and Allen–Feldman sums in our DFT code (106 atoms): 485 s on 16 vCPUs (AMD EPYC)."]}